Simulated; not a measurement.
{"defect": "a vacancy of O", "place": "3.6 Å into the amorphous GeO₂ from interface 1, Ge(111) under GeO₂", "stack": "GeO₂ on Ge(111)", "series": ["the O vacancy in a stack of GeO₂ on Ge(111), by its depth at interface 1, Ge(111) under GeO₂"], "model": "The clean cell has 187 atoms and is 12.0 × 10.6 Å in the plane. It repeats 16 Å of Ge and 12 Å of amorphous GeO₂, with no vacuum. In the plane the Ge has r²SCAN's lattice constant (a = 5.677 Å). The film is one small, fully bonded network of about 3.7 g/cm³, which stands in for the glass. The channel's atoms with one, two and three bonds to O number 7, 0 and 1 at interface 1, and 7, 0 and 1 at interface 2. The cell is one of 48 networks that were annealed by switching bonds under a model of springs, with four H atoms on chosen sorts of site. The learned potential PET-MAD relaxed the lowest, and r²SCAN chose among eight for a low energy, a clean gap, a small field in the channel and a usual density. The cell was aged until 47 anneals and pushes with PET-MAD proposed nothing that r²SCAN put 0.01 eV lower. r²SCAN then relaxed its atoms and its period. A real interface has many local structures, and this is only one.", "method": "Plane-wave PAW DFT in our DFT code, with waves that fade out about a cutoff of 510 eV and end at 561, the one k-point (¼, ¼, ¼) and 0.01 eV of Gaussian smearing. The meta-GGA r²SCAN and the screened hybrid HSE06 each relaxed all the atoms, at a fixed lattice. The learned potential PET-MAD, which knows no charge, relaxed 48 starts near this site and proposed 18 forms. Rough neutral single points, and then the relaxed states' orbitals, suggested which charges could be stable with the Fermi level between about -1.6 and 1.8 eV on HSE06's scale below. No charge past ±4 was tried, nor past ±2 in a cell that differs from the clean one only by an O atom or an added H. r²SCAN relaxed the likeliest forms, and some that were built by rule, with the charge +2, 0, −1 or −2. In each charge that it held, it also relaxed any new form among the lowest two that another learned potential found from those forms and 32 or more distortions. That search had two rounds, whose starts and forms are counted together, repeats included. The second had more and other distortions, and handed up to twice as many forms to r²SCAN. HSE06 relaxed the lowest of them and further starts, with the charge 0, −1 or −2. Each charge's lowest state was then solved again, in every functional, with a free spin and a search for lower electronic states. A charge counts only if it stays at the defect. Its periodic images are removed by this study's own solution of Komsa and Pasquarello's model, with a Gaussian charge and a fitted dipole between layers of calculated permittivity, lined up at the far atoms. As a check, HSE06 relaxed each state again in a cell of twice the area, without that search. A layer's band edges are calculated apart, in the same functional on a k-mesh, and lined up by the potential at its inner atoms. They are the bulk material's, and lack a thin layer's confinement, though a monolayer's are those of the lone sheet. A crystal's have r²SCAN's shift from spin–orbit coupling, which nothing else has, and a glass's lie in the tails of its bands. No energy has vibrations or temperature.", "known_errors": "Against 10 measured levels of dangling bonds at Si and SiC under SiO₂, HSE06 was 0.58 eV off on average (28% of the gap). That failed our check, as it did no better between like cases than predicting no change. On Si its +1/0 levels were on average 0.31 eV too low (28%), and its 0/−1 levels 0.13 eV too high (12%). On SiC those of a C adatom over a second-layer C, which may not be the measured centre, were 2.01 eV too high (62%). Against 46 measured levels of main-group defects in bulk crystals, placed in the middle of such stacks' channels, HSE06 gave a value for 43, and was 0.13 eV off on average (7% of the gap). That missed our marks, but beat predicting no change between like cases. Against 24 measured levels of transition metals placed likewise, HSE06 was 0.18 eV off on average (13% of the gap). That passed our check. Against 9 measured levels in insulators, which are less surely assigned, HSE06 gave a value for 7, and was 0.54 eV off on average (8% of the insulator's calculated gap), mostly too low. That missed our marks, but beat predicting no change between like cases. Against 36 measured valence offsets at insulators, HSE06 was 0.73 eV off on average (36% of their size), mostly too low. That missed our marks, but beat predicting no change between like cases. HSE06's isotropic hyperfine couplings were a median of 22% from 9 measured ones. That missed our marks, but beat predicting no change between like cases. This stack's HSE06 barrier for holes from Ge into amorphous GeO₂, as a mean over its interfaces, is 0.59 eV (15%) under the median of 3 laboratories' measurements, which span 0.9 eV. A 4×4 k-mesh moved r²SCAN's formation energies of seven defects by up to 0.03 eV (about 1%) in a stack on Si that is 12 Å wide, and a Si vacancy's by 0.18 eV (about 5%) in one of 11 Å. The search for forms had one round unless the method says two, and it can miss a lower one, above all in a glass. After one round, a harder search put some charge over 0.1 eV lower in r²SCAN in 18 of 70 random defects, by 0.55 eV on average (19% of those formation energies) and up to 1.3. After two, a third round did so in 8 of 50 others, by 0.47 eV on average (23% of those formation energies) and up to 1.0. A state with fewer than two unpaired electrons had our DFT code's light search for lower electronic states, and its standard one lowered none of 180 such states. In 139 defects, VASP's r²SCAN levels on the same structures differed by 0.02 eV on average (0.8% of the first layer's HSE06 gap).", "notes": ["The defect may have further levels in its own layer's wider gap, since a charge whose orbital lies in the bands of Ge can't be kept on it here.", "At a level outside the gap of Ge, one of the two charges would in time give its carrier to those bands. It stays at the defect here, since this thin cell's gap is wider or its own atoms hold it."], "conventions": "Edges, levels and orbitals count from each functional's own valence edge of Ge, where that layer comes nearest to the defect. A formation energy has the Fermi level there, and exchanges atoms with O₂ molecules. Atoms keep their numbers in the clean stack. The near atoms' places count from the defect's centre, with z across the layers. Each is at its periodic image nearest that, so a bond may cross the cell's edge. An IAO charge is an atom's charge in our DFT code's intrinsic atomic orbitals. A distortion includes any shift of whole layers against each other, which so small a cell can exaggerate.", "the_site_in_the_clean_stack_in_HSE06": {"atoms": [{"atom": "O182", "bonds_angstrom": ["Ge 1.732", "Ge 1.749"], "bond_angles_degrees": [129.9], "iao_charge": -0.83}], "distances_between_its_neighbours_angstrom": [3.15]}, "band_edges_eV": {"HSE06": {"Ge": {"valence": 0.0, "conduction": 0.67}, "amorphous GeO₂": {"valence": -3.4, "conduction": 1.78}}, "HISS": {"Ge": {"valence": 0.0, "conduction": 0.93}, "amorphous GeO₂": {"valence": -3.91, "conduction": 2.37}}, "TASK": {"Ge": {"valence": 0.0, "conduction": 0.73}, "amorphous GeO₂": {"valence": -2.99, "conduction": 2.24}}, "r²SCAN": {"Ge": {"valence": 0.0, "conduction": 0.26}, "amorphous GeO₂": {"valence": -2.73, "conduction": 1.21}}, "G₀W₀ from HSE06, in the bulk crystal, on HSE06's scale, with no like correction to the defect's levels": {"known_error": "G₀W₀'s edges aren't shown to be better than the hybrids'.", "Ge": {"valence": -0.51, "conduction": 0.27}}}, "lowest held charges as the Fermi level rises through the gap of Ge": {"HSE06": ["0"], "HISS": ["0"], "TASK": ["0"], "r²SCAN": ["0"]}, "charge_transition_levels": [{"charges": "0/−1", "eV": {"HSE06": 1.59, "HISS": 1.96, "TASK": 1.53, "r²SCAN": 1.18}, "against Ge": {"over the conduction edge": ["HSE06", "HISS", "TASK", "r²SCAN"]}, "in_HSE06": {"both_charges_can_be_the_lowest": false, "mass_weighted_distortion_angstrom_root_u": 9.4, "note": "The two charges differ in their bonds, so the distortion and any relaxation energy include that rebonding, which may have a barrier.", "from the edges of Ge, eV": {"over_valence": 1.59, "under_conduction": -0.93}, "from the edges of amorphous GeO₂, eV": {"over_valence": 4.99, "under_conduction": 0.19}, "at the fixed atoms of charge −1": {"vertical_level_eV": 0.22, "relaxation_energy_eV": 1.37}, "eV in a cell of twice the area": 1.61}}, {"charges": "0/−2", "eV": {"HSE06": 1.39, "HISS": 1.75, "TASK": 1.24, "r²SCAN": 1.02}, "against Ge": {"over the conduction edge": ["HSE06", "HISS", "TASK", "r²SCAN"]}, "in_HSE06": {"both_charges_can_be_the_lowest": true, "mass_weighted_distortion_angstrom_root_u": 18.0, "note": "The two charges differ in their bonds, so the distortion and any relaxation energy include that rebonding, which may have a barrier.", "from the edges of Ge, eV": {"over_valence": 1.39, "under_conduction": -0.73}, "from the edges of amorphous GeO₂, eV": {"over_valence": 4.8, "under_conduction": 0.39}, "eV in a cell of twice the area": 1.4}}, {"charges": "−1/−2", "eV": {"HSE06": 1.19, "HISS": 1.54, "TASK": 0.96, "r²SCAN": 0.87}, "against Ge": {"over the conduction edge": ["HSE06", "HISS", "TASK", "r²SCAN"]}, "in_HSE06": {"both_charges_can_be_the_lowest": false, "mass_weighted_distortion_angstrom_root_u": 14.9, "from the edges of Ge, eV": {"over_valence": 1.19, "under_conduction": -0.53}, "from the edges of amorphous GeO₂, eV": {"over_valence": 4.6, "under_conduction": 0.59}, "at the fixed atoms of charge −2": {"vertical_level_eV": -0.07, "relaxation_energy_eV": 1.26}, "eV in a cell of twice the area": 1.19}}], "U = E(q+1) + E(q−1) − 2E(q), in eV, by q": {"−1": {"HSE06": -0.4, "HISS": -0.41, "TASK": -0.57, "r²SCAN": -0.31}}, "charge_states": [{"charge": "0", "formation_energy_eV": {"HSE06": 3.1, "HISS": 3.49, "r²SCAN": 3.19}, "in_HSE06": {"net_spin_moment_mu_B": 0, "atoms": [{"atom": "Ge114", "bonds_angstrom": {"O165": 1.741, "O168": 1.766, "O145": 1.769, "Ge124": 2.545}, "bond_angles_degrees": [102.6, 105.0, 105.0, 110.4, 110.8, 121.3], "iao_charge": 1.23, "iao_charge_in_the_clean_stack": 1.66}, {"atom": "Ge124", "bonds_angstrom": {"O161": 1.731, "O139": 1.751, "O126": 1.753, "Ge114": 2.545}, "bond_angles_degrees": [103.7, 104.2, 104.4, 105.7, 114.4, 122.9], "iao_charge": 1.3, "iao_charge_in_the_clean_stack": 1.68}], "distances_across_the_defect_angstrom": {"Ge114–Ge124": 2.54}, "new_bonds_angstrom": {"Ge114–Ge124": 2.54}, "largest_move_of_a_host_atom_angstrom": {"within 5 Å": 0.79, "beyond": 0.25}, "included_correction_for_periodic_images_eV": 0.0, "near_atoms_angstrom": {"Ge114": [-0.02, -0.25, -1.43], "Ge124": [0.55, 1.35, 0.46], "O165": [-1.26, -1.45, -1.26], "O139": [1.37, 0.84, 1.92], "O126": [-0.81, 2.29, 1.05], "O145": [1.42, -1.14, -1.95], "O168": [-0.45, 0.65, -2.89], "O161": [1.63, 2.5, -0.25], "O150": [-2.69, 1.62, -0.79], "O128": [3.34, -0.51, 0.03], "O180": [-2.01, -1.61, 2.28], "Ge115": [-2.07, 3.0, 0.1], "Ge110": [3.12, -1.1, -1.59], "O149": [1.04, -3.54, 0.13], "Ge97": [1.34, 0.6, 3.65], "Ge111": [-1.7, -0.47, 3.54], "O181": [-0.03, -0.43, 3.98]}}, "change of HSE06's formation energy in a cell of twice the area, eV": -0.02, "higher_forms_without_the_electronic_search": {"r²SCAN": [{"eV_higher": 2.2, "net_spin_moment_mu_B": 0}]}}, {"charge": "−1", "formation_energy_eV": {"HSE06": 4.69, "HISS": 5.45, "r²SCAN": 4.37}, "in_HSE06": {"net_spin_moment_mu_B": 1, "atoms": [{"atom": "Ge114", "bonds_angstrom": {"O168": 1.822, "O165": 1.832, "O145": 1.839}, "bond_angles_degrees": [91.9, 92.3, 97.2], "iao_charge": 0.98, "iao_charge_in_the_clean_stack": 1.66}, {"atom": "Ge124", "bonds_angstrom": {"O161": 1.797, "O126": 1.809, "O139": 1.809}, "bond_angles_degrees": [97.6, 99.4, 101.2], "iao_charge": 1.09, "iao_charge_in_the_clean_stack": 1.68}], "distances_across_the_defect_angstrom": {"Ge114–Ge124": 2.91}, "largest_move_of_a_host_atom_angstrom": {"within 5 Å": 0.91, "beyond": 0.51}, "hirshfeld_spins": {"Ge114": 0.29, "Ge124": 0.29, "O165": 0.07, "O161": 0.07}, "hyperfine_couplings_MHz": [{"atom": "Ge124", "isotope": "Ge-73", "isotropic": -597.2, "principal_values": [-616.2, -587.9, -587.6]}, {"atom": "Ge114", "isotope": "Ge-73", "isotropic": -552.0, "principal_values": [-569.7, -544.9, -541.3]}, {"atom": "O139", "isotope": "O-17", "isotropic": -91.7, "principal_values": [-109.5, -83.2, -82.6]}, {"atom": "O165", "isotope": "O-17", "isotropic": -72.3, "principal_values": [-96.1, -60.8, -60.0]}], "localised_orbitals": [{"eV": 0.62, "spin": "up", "filling": 1.0, "share_on_the_near_atoms": 0.87, "largest_shares": {"Ge114": 0.27, "Ge124": 0.26, "O165": 0.08, "O161": 0.07}}], "included_correction_for_periodic_images_eV": 0.08, "near_atoms_angstrom": {"Ge114": [-0.15, -0.37, -1.51], "Ge124": [0.72, 1.5, 0.54], "O126": [-0.81, 2.28, 1.11], "O145": [1.47, -1.04, -2.08], "O139": [1.56, 1.3, 2.13], "O165": [-1.06, -1.76, -2.27], "O168": [-0.47, 0.71, -2.94], "O150": [-2.67, 1.6, -0.82], "O161": [1.52, 2.97, -0.1], "O180": [-1.95, -1.6, 2.26], "O128": [3.39, -0.46, 0.01], "Ge115": [-2.03, 2.96, 0.1], "Ge110": [3.11, -0.98, -1.63], "O149": [1.01, -3.55, 0.13], "Ge111": [-1.62, -0.44, 3.5], "O181": [0.06, -0.35, 3.9], "Ge97": [1.46, 0.7, 3.73]}}, "change of HSE06's formation energy in a cell of twice the area, eV": 0.01, "higher_forms_without_the_electronic_search": {"r²SCAN": [{"eV_higher": 0.34, "net_spin_moment_mu_B": 1}]}}, {"charge": "−2", "formation_energy_eV": {"HSE06": 5.89, "HISS": 7.0, "r²SCAN": 5.23}, "in_HSE06": {"net_spin_moment_mu_B": 0, "atoms": [{"atom": "Ge114", "bonds_angstrom": {"O168": 1.884, "O165": 1.915, "O145": 1.937}, "bond_angles_degrees": [86.9, 87.5, 91.7], "iao_charge": 0.85, "iao_charge_in_the_clean_stack": 1.66}, {"atom": "Ge124", "bonds_angstrom": {"O126": 1.886, "O161": 1.888, "O139": 1.892}, "bond_angles_degrees": [92.0, 94.6, 95.4], "iao_charge": 0.8, "iao_charge_in_the_clean_stack": 1.68}], "distances_across_the_defect_angstrom": {"Ge114–Ge124": 4.46}, "largest_move_of_a_host_atom_angstrom": {"within 5 Å": 1.59, "beyond": 0.18}, "localised_orbitals": [{"eV": -0.06, "spin": "both", "filling": 1.0, "share_on_the_near_atoms": 0.83, "largest_shares": {"Ge114": 0.41, "O145": 0.1, "O165": 0.09, "Ge124": 0.08}}, {"eV": 0.38, "spin": "both", "filling": 1.0, "share_on_the_near_atoms": 0.89, "largest_shares": {"Ge124": 0.42, "O161": 0.12, "O139": 0.1, "O126": 0.1}}], "included_correction_for_periodic_images_eV": 0.38, "near_atoms_angstrom": {"Ge114": [-0.14, -0.37, -1.44], "O126": [-0.73, 2.43, 1.22], "O161": [1.53, 2.35, -0.38], "O139": [1.48, 1.16, 2.15], "O145": [1.48, -1.08, -2.22], "O168": [-0.45, 0.73, -2.94], "O165": [-1.1, -1.73, -2.38], "O150": [-2.58, 1.65, -0.8], "Ge124": [1.1, 2.85, 1.39], "O180": [-1.9, -1.62, 2.28], "O128": [3.37, -0.6, 0.0], "Ge115": [-1.93, 2.99, 0.16], "O149": [1.06, -3.45, 0.08], "Ge110": [3.09, -1.07, -1.66], "Ge111": [-1.57, -0.44, 3.51], "O181": [0.06, -0.36, 4.06], "Ge97": [1.47, 0.68, 3.78]}}, "change of HSE06's formation energy in a cell of twice the area, eV": 0.0}], "to_add_to_HSE06's_formation_energies_eV": {"with O from amorphous GeO₂ that is in equilibrium with the element Ge": -2.42}, "charges_tried_and_not_held": {"r²SCAN": {"+2": "a hole lay in the stack's own filled states, wholly or in part"}}, "agreement_of_the_functionals": {"formation_energies_of_one_sign": "3 of 3"}, "run_times": ["r²SCAN relaxation in our DFT code, 9 runs (186 to 187 atoms): 116 to 590 s each on 16 vCPUs (AMD EPYC, Intel Xeon, Intel Xeon 6975P-C).", "search of the defect's forms with the learned potential PET-MAD, 2 runs (186 atoms): 181 to 291 s each on 16 vCPUs (AMD EPYC).", "r²SCAN single point with a search for lower states in our DFT code (187 atoms): 158 s on 16 vCPUs (AMD EPYC).", "r²SCAN rough single points on the proposed forms in our DFT code, 3 runs (186 atoms): 25 to 244 s each on 16 vCPUs (AMD EPYC, Intel Xeon).", "relaxations with a learned potential, and not DFT, 6 runs (186 atoms): 2 to 10 s each on one shared H100.", "r²SCAN relaxation in our DFT code, 10 runs (186 to 187 atoms): 13 to 31 s each on one H100.", "r²SCAN single point with a search for lower states in our DFT code, 3 runs (186 atoms): 12 to 20 s each on one H100.", "HSE06 relaxation in our DFT code (187 atoms): 456 s on 16 vCPUs (AMD EPYC).", "HSE06 single point with a search for lower states in our DFT code, 6 runs (186 to 187 atoms): 40 to 117 s each on one H100.", "HSE06 relaxation in our DFT code, 6 runs (186 to 373 atoms): 17 to 104 s each on one H100.", "HISS single point with a search for lower states in our DFT code, 3 runs (186 atoms): 57 to 82 s each on one H100.", "HISS single point with a search for lower states in our DFT code (187 atoms): 71 s on one H200.", "TASK single point with a search for lower states in our DFT code, 3 runs (186 atoms): 13 to 18 s each on one H100.", "TASK single point with a search for lower states in our DFT code (187 atoms): 157 s on 16 vCPUs (AMD EPYC).", "HSE06 relaxation in our DFT code (374 atoms): 2,540 s on 60 vCPUs (Intel Xeon)."]}